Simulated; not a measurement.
{"subject": "2H-WSe₂ with Br on 6.25% of the Se sites (2.0×10²¹ cm⁻³)", "series": ["Dopants on 6.25% of the Se sites of 2H-WSe₂ (2.0×10²¹ cm⁻³)", "Br on Se in 2H-WSe₂"], "host": {"name": "2H-WSe₂", "space_group": "P6_3/mmc", "conventional_vectors_ang": {"a": [3.3, 0.0, 0.0], "b": [-1.65, 2.858, 0.0], "c": [0.0, 0.0, 13.151]}, "about": "Its lattice was relaxed beforehand in our DFT code, with r²SCAN+rVV10. It's the bulk layered crystal, and not a monolayer. Where the cell has several layers, only one holds a dopant.", "conduction_edge_at": "0.54 of the way from Γ to K", "valence_edge_at": "Γ"}, "cell": {"about": "One neutral dopant in a periodic cell with the undoped lattice, so the dopants form an ordered array, all of them substitutional, with no pairs, clusters or compensating defects. It doesn't show whether so much can be dissolved, or how much of it would be active in a real sample. In particular, one neutral dopant can't form a negative DX centre by taking another's electron.", "formula": "W8Se15Br", "nearest_dopants_apart_ang": 6.6, "vectors_ang": [[6.6, 0.0, 0.0], [3.3, 5.716, 0.0], [0.0, 0.0, 13.151]]}, "structure": {"method": "r²SCAN+rVV10 in VASP 6.6.1 (our patched build), on a k-mesh of 4×4×4, shifted off Γ, with our own optimiser. PBEsol first relaxed 6 starts with no symmetry in a cell of 72 atoms: the dopant on its site, with its neighbours moved out or in, with a bond broken in either of two ways, and shaken. r²SCAN+rVV10 then relaxed the lowest few there, each with the symmetry that it nearly had, and the best once more with no symmetry and a bond stretched. The lowest, and up to three others that might be lower at this concentration, were then relaxed in this cell. A form with less symmetry is taken only if it's lower by about 0.03 eV. In r²SCAN+rVV10, a dopant whose valence differs from the replaced atom's began with a moment, and unless one is given lost it, or was lower without it. A hybrid's own relaxation, which wasn't run, might trap a carrier that this leaves free.", "site": "Se site, beside 3 W", "point_group": "3m", "keeps_the_site's_symmetry": true, "dopant's_move_ang": 0.1, "bonds_ang": ["W 2.648", "W 2.648", "W 2.648"], "the_replaced_atom's_bonds_ang": ["W 2.533", "W 2.533", "W 2.533"], "atoms_near_the_dopant_ang": ["Br 0.000 0.000 0.000", "W -1.699 -0.981 1.779", "W 0.000 1.962 1.779", "W 1.699 -0.981 1.779"]}, "lattice_strain": {"method": "r²SCAN+rVV10 in VASP 6.6.1 (our patched build): the doped cell's stress, less the undoped cell's and corrected for the plane waves' cutoff and the forces left on its atoms, over the host's stiffness. This is the strain that would free the cell, to first order, averaged over the dopant's orientations. It includes the free carriers' own effect. The bands below are at the undoped lattice, and the gap's further change is the undoped host's under this strain, in r²SCAN+rVV10.", "known_error": "Against measured lattices, for 17 dopants in Si, Ge, diamond, GaAs, GaSb and two oxides, the median error in the strain over the dopants' density was 0.25 Å³, or 9%, with every sign right, which passed our check. In those oxides, Nb's in SrTiO₃ was 1% too large, and Sn's in In₂O₃ 37% too small. It has no layered host. ", "mean_linear_strain_percent": -0.021, "by_axis_percent": {"across c": -0.059, "along c": 0.057}, "linear_strain_over_the_dopants'_density_ang3": -0.1, "gap's_further_change_eV": 0.003}, "bands": {"method": "Each method is a self-consistent run in VASP 6.6.1 (our patched build) on the structure above, with a Gaussian smearing of 0.08 eV and no spin–orbit coupling. Our own script unfolds its orbitals by projecting them on the host's Bloch states. A doped cell's band edge is where most of the weight of the host's edge state has gone, so the dopant's own states may lie in the gap beyond it. Where the dopant splits degenerate states, an edge or valley is the mean of those that fold onto one k-point of the cell. Changes are from the same cell with no dopant, and an edge's own shift is against the mean potential at the cores of the host's atoms beyond the dopant's neighbours. A share on an atom is that of the weight within all the atoms' spheres. Carriers count as free where over half of their orbital (or 35%, if that gives a whole number of them) lies on the host's few states nearest the edge, or nearly all on its nearest dozen, and the edge itself holds some. Two filled orbitals that share one such state evenly count as one. The plane waves reach 330 eV, with the PAW files Br_GW, Se_GW and W_sv. The undoped host's Fermi surface for that many carriers comes from fine k-meshes of its primitive cell, in the same method, at 0 K, and gives the rigid bands' values. The unfolded band's shift and slope at 4 pairs of k-points then give the values with the dopant, and those with the same carriers in a uniform background in its place. Those points lie away from the array's Bragg planes, on HSE06's surface for the nearest of 0.5, 1, 2 or 3 carriers in the cell. An ordered array also slows an orbital just by mixing in the host's states that it folds nearby, as a random alloy wouldn't. So the slope is divided by that which the same mixture of up to 14 of the nearest would have in the rigid bands. The Fermi level and the edges keep the array's repulsion between those states, except among nearly level ones, whose mean is taken. The optical mass is ne²/ε₀ωp², with ωp unscreened, so a measured plasma edge lies lower by about √ε∞. It has no enhancement by phonons. None of these functionals has the carriers' dynamical screening, which narrows a real doped crystal's gap, and only the hybrid has part of their exchange.", "known_error": "The masses missed our check against measured plasma energies: for 10 pairs of host and dopant, HSE06's median error was 32%, and the meta-GGAs' 19 to 34%. In HSE06, Mo in In₂O₃ got no mass, and counts as a miss. P in Ge was within 1%, Sn in In₂O₃ about 10% too light, C in GaAs 45% too heavy, and Nb in SrTiO₃ 65% too light. Two labs' masses for Al in ZnO themselves differ by a factor of 1.8. The rise of the absorption edge, or of the Fermi level over the valence edge, missed our check: for 10 donors in oxides and GaN, HSE06's was always above the measured one, by a median of 0.24 eV, or 82%, and the meta-GGAs' by 0.23 to 0.29 eV. It had the right order in 39 of the 41 pairs of one lab's samples that differ by over 0.05 eV. The gap's narrowing by carriers missed our check: for Si in β-Ga₂O₃ and Zn in GaAs, HSE06 gave only about 12% of that inferred from measurements, and the meta-GGAs about 5%. In our tests on F in ZnO and Al in Si, a cutoff of 620 eV with finer grids moved the meta-GGAs' change of gap, Fermi level and mass by at most 1%. For Al in 54 atoms of Si, a finer k-mesh moved HSE06's by 3%, 1% and under 1%. The array's shape matters. For 147 dopants in two shapes of cell, scaled to one concentration, r²SCAN's change of gap differed by a median of 0.012 eV (28% of it), and for one in ten by over 0.04 eV, or more than its own size. Between two shapes of cell, for 120 donors and acceptors in r²SCAN, the dopant's effect on the Fermi level differed by a median of 0.006 eV (2% of its depth), and for one in ten by over 0.04 eV (9%). Its effect on the mass differed by under 4% of the mass for nine in ten. ", "HSE06, a screened hybrid": {"k_mesh": "3×3×3, through Γ", "spin": "It was started with a moment, and lost it.", "outcome": "Each dopant gives 1 free electron to the host's conduction band, or 2.0×10²¹ cm⁻³.", "undoped_gap_eV": 1.496, "gap_change_eV": -0.209, "conduction_edge": {"shift_eV": -0.291, "weight_kept_percent": 82, "on_the_dopant_percent": 3.8, "split_between": [{"shift_eV": -0.504, "weight_percent": 26}, {"shift_eV": -0.232, "weight_percent": 38}, {"shift_eV": -0.127, "weight_percent": 19}, {"shift_eV": 0.193, "weight_percent": 8}]}, "valence_edge": {"shift_eV": -0.083, "weight_kept_percent": 96, "on_the_dopant_percent": 0.4}, "next_valleys": [{"band": "conduction", "at": "0.25 of the way from K to H", "from_the_edge_when_undoped_eV": 0.259, "change_eV": 0.324}, {"band": "valence", "at": "K", "from_the_edge_when_undoped_eV": 0.192, "change_eV": -0.049}], "free_electrons": {"with_the_dopant": {"optical_mass_in_electron_masses": 0.678, "unscreened_plasma_energy_eV": 2.02}, "undoped_in_a_uniform_background": {"gap_change_eV": -0.047, "fermi_level_above_the_conduction_edge_eV": 0.314, "optical_mass_in_electron_masses": 0.565, "unscreened_plasma_energy_eV": 2.22}, "undoped_with_rigid_bands": {"fermi_level_above_the_conduction_edge_eV": 0.31, "optical_mass_in_electron_masses": 0.579, "optical_mass_by_axis": {"across c": 0.588, "along c": 0.561}, "unscreened_plasma_energy_eV": 2.19, "states_at_the_fermi_level_per_eV_cm3": 1.4e+22}}, "band_at_the_fermi_surface": {"slope_over_the_undoped_band's": 0.85, "at_each_pair_of_k_points": [0.86, 0.85, 0.85], "with_only_the_seven_nearest_put_down_to_the_array": 0.83, "with_the_array's_own_slowing": 0.72, "weight_kept_percent": 65, "on_the_dopant_percent": 4.0, "mostly_in_its_shell": "p", "on_the_replaced_atom_when_undoped_percent": 2.3}, "notes": ["At some of the sampled k-points the unfolded band isn't well defined, and the values rest on the others.", "It's given no Fermi level with the dopant, since in such layered cells the sampled k-points often disagree with the cell's own k-mesh. Its mass rests on the same points, and so is uncertain.", "It may also have a state with a moment, as another method does. Their energies weren't compared.", "The mass with the dopant is rough, and may change much with the cell, since the band keeps only 64% of its weight at the sampled k-points."]}, "r²SCAN, a meta-GGA": {"k_mesh": "6×6×6, shifted off Γ", "spin": "It was started with a moment, and lost it.", "outcome": "Each dopant gives 1 free electron to the host's conduction band, or 2.0×10²¹ cm⁻³.", "undoped_gap_eV": 1.136, "gap_change_eV": -0.139, "conduction_edge": {"shift_eV": -0.208, "weight_kept_percent": 85, "on_the_dopant_percent": 3.8, "split_between": [{"shift_eV": -0.368, "weight_percent": 28}, {"shift_eV": -0.147, "weight_percent": 42}, {"shift_eV": -0.081, "weight_percent": 15}]}, "valence_edge": {"shift_eV": -0.069, "weight_kept_percent": 97, "on_the_dopant_percent": 0.4}, "next_valleys": [{"band": "conduction", "at": "0.25 of the way from K to H", "from_the_edge_when_undoped_eV": 0.255, "change_eV": 0.244}, {"band": "valence", "at": "K", "from_the_edge_when_undoped_eV": 0.225, "change_eV": -0.051}], "free_electrons": {"with_the_dopant": {"optical_mass_in_electron_masses": 0.75, "unscreened_plasma_energy_eV": 1.93}, "undoped_in_a_uniform_background": {"gap_change_eV": -0.01, "fermi_level_above_the_conduction_edge_eV": 0.291, "optical_mass_in_electron_masses": 0.629, "unscreened_plasma_energy_eV": 2.1}, "undoped_with_rigid_bands": {"fermi_level_above_the_conduction_edge_eV": 0.292, "optical_mass_in_electron_masses": 0.631, "optical_mass_by_axis": {"across c": 0.65, "along c": 0.597}, "unscreened_plasma_energy_eV": 2.1, "states_at_the_fermi_level_per_eV_cm3": 1.6e+22}, "rigid_bands'_change_with_spin_orbit_coupling": {"fermi_level's_depth_eV": -0.016, "optical_mass_percent": 14}}, "band_at_the_fermi_surface": {"slope_over_the_undoped_band's": 0.84, "at_each_pair_of_k_points": [0.84, 0.84, 0.84], "with_only_the_seven_nearest_put_down_to_the_array": 0.81, "with_the_array's_own_slowing": 0.72, "weight_kept_percent": 70, "on_the_dopant_percent": 4.1, "mostly_in_its_shell": "p", "on_the_replaced_atom_when_undoped_percent": 2.3}, "notes": ["At some of the sampled k-points the unfolded band isn't well defined, and the values rest on the others.", "It's given no Fermi level with the dopant, since the sampled k-points put it 0.28 eV into the band, but the cell's own k-mesh 0.21 eV.", "It may also have a state with a moment, as another method does. Their energies weren't compared.", "The mass with the dopant is rough, and may change much with the cell, since the band keeps only 70% of its weight at the sampled k-points."]}, "TASK, a meta-GGA made for band gaps": {"k_mesh": "6×6×6, shifted off Γ", "spin": "It was started with a moment, and lost it.", "outcome": "Each dopant gives 1 free electron to the host's conduction band, or 2.0×10²¹ cm⁻³.", "undoped_gap_eV": 1.395, "gap_change_eV": -0.141, "conduction_edge": {"shift_eV": -0.211, "weight_kept_percent": 83, "on_the_dopant_percent": 3.3, "split_between": [{"shift_eV": -0.431, "weight_percent": 23}, {"shift_eV": -0.15, "weight_percent": 42}, {"shift_eV": -0.073, "weight_percent": 17}, {"shift_eV": 0.15, "weight_percent": 9}]}, "valence_edge": {"shift_eV": -0.07, "weight_kept_percent": 97, "on_the_dopant_percent": 0.4}, "next_valleys": [{"band": "conduction", "at": "0.25 of the way from K to H", "from_the_edge_when_undoped_eV": 0.096, "change_eV": 0.265}, {"band": "valence", "at": "K", "from_the_edge_when_undoped_eV": 0.222, "change_eV": -0.053}], "free_electrons": {"with_the_dopant": {"optical_mass_in_electron_masses": 0.766, "unscreened_plasma_energy_eV": 1.9}, "undoped_in_a_uniform_background": {"gap_change_eV": -0.019, "fermi_level_above_the_conduction_edge_eV": 0.233, "optical_mass_in_electron_masses": 0.633, "unscreened_plasma_energy_eV": 2.09}, "undoped_with_rigid_bands": {"fermi_level_above_the_conduction_edge_eV": 0.233, "optical_mass_in_electron_masses": 0.638, "optical_mass_by_axis": {"across c": 0.559, "along c": 0.892}, "unscreened_plasma_energy_eV": 2.09, "states_at_the_fermi_level_per_eV_cm3": 1.5e+22}}, "band_at_the_fermi_surface": {"slope_over_the_undoped_band's": 0.83, "at_each_pair_of_k_points": [0.83, 0.83, 0.83], "with_only_the_seven_nearest_put_down_to_the_array": 0.81, "with_the_array's_own_slowing": 0.7, "weight_kept_percent": 66, "on_the_dopant_percent": 3.6, "mostly_in_its_shell": "p", "on_the_replaced_atom_when_undoped_percent": 2.3}, "notes": ["At some of the sampled k-points the unfolded band isn't well defined, and the values rest on the others.", "It's given no Fermi level with the dopant, since the sampled k-points put it 0.23 eV into the band, but the cell's own k-mesh 0.18 eV.", "It may also have a state with a moment, as another method does. Their energies weren't compared.", "The mass with the dopant is rough, and may change much with the cell, since the band keeps only 66% of its weight at the sampled k-points."]}, "LAK, a meta-GGA made for gaps and bonding": {"k_mesh": "6×6×6, shifted off Γ", "spin": "It was started with a moment, and the array's moments are all parallel. An edge's level is the two spins' mean.", "outcome": "Each dopant gives 1 free electron to the host's conduction band, or 2.0×10²¹ cm⁻³.", "moment_bohr_magnetons": {"cell": 0.87, "in_the_dopant's_sphere": 0.03, "in_its_neighbours'": 0.91}, "undoped_gap_eV": 1.201, "gap_change_eV": -0.131, "conduction_edge": {"shift_eV": -0.212, "weight_kept_percent": 75, "on_the_dopant_percent": 3.5, "split_in_the_majority_spin_between": [{"shift_eV": -0.647, "weight_percent": 19}, {"shift_eV": -0.224, "weight_percent": 55}, {"shift_eV": 0.21, "weight_percent": 14}], "minority_spin_over_majority_eV": 0.232}, "valence_edge": {"shift_eV": -0.081, "weight_kept_percent": 96, "on_the_dopant_percent": 0.4, "minority_spin_over_majority_eV": 0.108}, "next_valleys": [{"band": "conduction", "at": "0.25 of the way from K to H", "from_the_edge_when_undoped_eV": 0.263, "change_eV": 0.266}, {"band": "valence", "at": "K", "from_the_edge_when_undoped_eV": 0.223, "change_eV": -0.053}], "free_electrons": {"with_the_dopant": {"optical_mass_in_electron_masses": 0.703, "unscreened_plasma_energy_eV": 1.99}, "undoped_in_a_uniform_background": {"gap_change_eV": 0.0, "fermi_level_above_the_conduction_edge_eV": 0.295, "optical_mass_in_electron_masses": 0.624, "unscreened_plasma_energy_eV": 2.11}, "undoped_with_rigid_bands": {"fermi_level_above_the_conduction_edge_eV": 0.296, "optical_mass_in_electron_masses": 0.625, "optical_mass_by_axis": {"across c": 0.647, "along c": 0.585}, "unscreened_plasma_energy_eV": 2.11, "states_at_the_fermi_level_per_eV_cm3": 1.5e+22}}, "band_at_the_fermi_surface": {"slope_over_the_undoped_band's": 0.91, "at_each_pair_of_k_points": [0.91, 0.91, 0.91], "with_only_the_seven_nearest_put_down_to_the_array": 0.88, "with_the_array's_own_slowing": 0.77, "weight_kept_percent": 66, "on_the_dopant_percent": 3.2, "mostly_in_its_shell": "p", "on_the_replaced_atom_when_undoped_percent": 2.3}, "notes": ["At some of the sampled k-points the unfolded band isn't well defined, and the values rest on the others.", "It's given no Fermi level with the dopant, since the sampled k-points put it 0.30 eV into the band, but the cell's own k-mesh 0.17 eV.", "The mass with the dopant is rough, and may change much with the cell, since the band keeps only 58% of its weight at the sampled k-points."]}, "agreement": "The methods agree on the number of free carriers. At the undoped lattice the gap narrows in HSE06, r²SCAN, TASK and LAK. Against the rigid bands', the optical mass rises in HSE06, r²SCAN, TASK and LAK."}, "run_times": ["PBEsol relaxation of a doped cell in VASP, 6 runs (72 atoms): 412 to 1,361 s each on 8 vCPUs (AMD EPYC).", "r²SCAN+rVV10 relaxation of a doped cell in VASP, 2 runs (72 atoms): 1,220 to 7,971 s each on 32 vCPUs (AMD EPYC).", "r²SCAN+rVV10 relaxation of a doped cell in VASP (24 atoms): 445 s on 8 vCPUs (Intel Xeon).", "r²SCAN bands of the doped cell in VASP (24 atoms): 420 s on 16 vCPUs (AMD EPYC).", "r²SCAN+rVV10 relaxation of a doped cell in VASP (24 atoms): 173 s on 16 vCPUs (Intel Xeon).", "r²SCAN+rVV10 stress of the doped cell in VASP (24 atoms): 848 s on 16 vCPUs (Intel Xeon).", "r²SCAN+rVV10 stress of the undoped cell in VASP (24 atoms): 367 s on 16 vCPUs (Intel Xeon).", "r²SCAN bands of the doped cell in VASP (24 atoms): 335 s on 32 vCPUs (Intel Xeon).", "r²SCAN bands of the undoped cell in VASP (24 atoms): 156 s on 32 vCPUs (AMD EPYC).", "r²SCAN bands of the undoped cell with carriers in a uniform background in VASP (24 atoms): 168 s on 32 vCPUs (Intel Xeon).", "TASK bands of the doped cell in VASP (24 atoms): 374 s on 32 vCPUs (AMD EPYC).", "TASK bands of the undoped cell in VASP (24 atoms): 168 s on 32 vCPUs (AMD EPYC).", "TASK bands of the undoped cell with carriers in a uniform background in VASP (24 atoms): 108 s on 32 vCPUs (AMD EPYC).", "LAK bands of the doped cell in VASP (24 atoms): 502 s on 32 vCPUs (AMD EPYC).", "LAK bands of the undoped cell in VASP (24 atoms): 246 s on 32 vCPUs (AMD EPYC).", "LAK bands of the undoped cell with carriers in a uniform background in VASP (24 atoms): 159 s on 32 vCPUs (AMD EPYC).", "HSE06 bands of the doped cell in VASP (24 atoms): 5,745 s on 32 vCPUs (Intel Xeon).", "HSE06 bands of the undoped cell in VASP (24 atoms): 2,028 s on 32 vCPUs (AMD EPYC).", "HSE06 bands of the undoped cell with carriers in a uniform background in VASP (24 atoms): 1,878 s on 32 vCPUs (AMD EPYC)."]}